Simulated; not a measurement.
{"material": "amorphous Ge₄₅Te₅₅", "family": "selector and phase-change alloys", "design": {"base": "Te", "second": "Ge", "second_percent": 45, "third": null, "third_percent": 0, "fourth": null, "fourth_percent": 0}, "nominal_atomic_percent": {"Ge": 45.0, "Te": 55.0}, "method": "One cell of this glass, which learned potentials quenched from the melt and DFT then relaxed. One cell's values scatter about the glass's. The melts were cooled under a load, which was chosen to bring six trial glasses near their measured densities. So fast a quench leaves more disorder than a real glass has, and the composition may really crystallise or unmix. VASP then calculated the cells in r²SCAN+rVV10 at one k-point, without spin. A cell counts as relaxed if no force is over 0.15 eV/Å. A learned potential proposes how the ions follow a strain or a field, and directions in which it slides are pinned. That can leave one cell's modulus a fifth too high. The moduli are Voigt's averages, an upper bound. Neighbours are counted within 0.4 Å of the sum of their covalent radii but not across four-membered rings, and their means are over the atoms. The mean bond length averages each kind of bond's median. The formation energy is from the elements' crystals and molecules, whose runs had their own cutoff and k-meshes, with no correction. The electrons' responses are plain r²SCAN's. The spectrum is of independent electrons on a finer mesh, with the empty bands raised by HSE06's shift. Tauc's line is fitted where α is 100,000 to 400,000 per cm. The index is at 1550 nm, from that spectrum alone. The index leaves out the defects' absorption, below the Tauc gap or under 0.25 eV in r²SCAN. A nearly gapless cell's index can be a fifth from the others'.", "check_against_measurements": {"summary": "Against measurements on chalcogenide films and glasses, this method's mean error, and its root-mean-square error in a change, were: density 3% low and 4% (32 cases, and 1 with no value); Young's modulus 14% low and 20% (32 cases); index 7% high and 11% (18 cases); dielectric constant κ 4% high and 24% (8 cases, and 2 with no value); Tauc gap 22% low and 29% (27 cases). Over amorphous materials of all sorts, they were 1% high and 2% for 50 bond lengths, and 1% high and 13% for 53 coordination numbers. Between like materials the Tauc gap did no better than predicting no change. There were too few cases to judge dielectric constant κ. No formation energy or thermal conductivity was compared.", "properties": {"density": {"bar": "met", "least_change_taken_as_resolved": "10%"}, "Young's modulus": {"bar": "missed, with an error in a change of 20%, against a bar of 13% and 44% for predicting no change", "least_change_taken_as_resolved": "22%"}, "refractive index": {"bar": "missed, with an error in a change of 11%, against a bar of 3.5% and 22% for predicting no change", "least_change_taken_as_resolved": "13%"}, "mean bond length": {"bar": "missed, with an error in a change of 2.7% among films, against a bar of 2% and 22% for predicting no change", "least_change_taken_as_resolved": "4%"}, "mean coordination number": {"bar": "missed, with an error in a change of 13% (15% among films), against a bar of 10% and 69% for predicting no change", "least_change_taken_as_resolved": "17%"}}, "failed": {"Tauc gap, between like materials": "an error in a change of 29%, against a bar of 9% and 24% for predicting no change"}}, "atoms_in_the_cell": {"Ge": 45, "Te": 55}, "density_g_per_cm3": 5.584, "youngs_modulus_gpa": 29.507, "mean_coordination": 2.88, "mean_bond_length_angstrom": 2.728, "formation_energy_ev_per_atom": 0.06, "refractive_index": 4.625, "bulk_modulus_gpa": 21.137, "shear_modulus_gpa": 11.641, "hse06_gap_between_levels_at_gamma_ev": 0.262, "failures": ["It gave no response to a field. Its gap in r²SCAN is under 0.25 eV, which is too narrow for a finite field."], "structure_from_the_learned_potential": {"cubic_cell_side_angstrom": 14.404, "positions_angstrom": {"Ge": [[10.601, 12.504, 4.121], [7.213, 6.844, 12.516], [9.247, 11.201, 0.246], [11.403, 13.344, 9.3], [5.18, 0.661, 6.384], [5.524, 8.301, 11.189], [12.102, 3.991, 5.403], [13.889, 1.974, 11.108], [12.925, 9.682, 8.445], [7.354, 9.579, 3.739], [7.618, 3.253, 6.358], [0.513, 4.4, 5.196], [3.54, 1.722, 4.672], [7.603, 1.615, 9.76], [9.293, 4.961, 9.334], [5.317, 7.113, 1.504], [1.368, 8.259, 1.24], [3.124, 0.854, 9.528], [3.476, 0.994, 13.588], [11.288, 4.826, 1.265], [1.574, 7.901, 4.911], [0.955, 2.954, 1.214], [9.205, 10.615, 10.312], [0.904, 5.444, 12.597], [0.962, 4.631, 8.987], [8.507, 2.204, 1.709], [11.051, 0.933, 13.821], [4.297, 5.441, 5.68], [8.546, 3.584, 12.973], [11.35, 6.764, 12.399], [1.629, 12.169, 6.78], [11.233, 8.043, 5.307], [9.354, 7.159, 1.685], [6.041, 11.113, 2.145], [1.959, 9.037, 11.972], [2.548, 8.587, 8.071], [2.433, 11.178, 4.4], [3.805, 14.296, 2.891], [6.886, 0.793, 3.094], [9.447, 6.348, 5.851], [12.634, 13.673, 7.146], [1.5, 13.942, 13.365], [2.44, 11.925, 0.288], [5.701, 11.896, 10.935], [9.542, 11.461, 6.414]], "Te": [[7.748, 0.469, 5.638], [0.66, 0.23, 7.228], [12.207, 11.259, 10.579], [9.411, 4.142, 4.426], [3.429, 3.264, 0.509], [2.502, 3.614, 6.908], [12.565, 12.264, 2.182], [0.426, 10.211, 13.98], [5.506, 2.545, 8.248], [0.562, 2.17, 3.66], [4.987, 12.45, 4.317], [13.669, 6.88, 11.036], [10.301, 9.231, 7.685], [3.782, 9.303, 2.165], [5.418, 3.502, 4.051], [8.101, 12.203, 12.358], [2.394, 5.777, 3.648], [5.076, 13.921, 0.615], [9.314, 7.709, 11.019], [6.748, 7.03, 3.821], [14.091, 5.198, 0.61], [3.819, 8.962, 5.815], [9.948, 9.467, 3.248], [11.344, 0.475, 5.274], [9.575, 2.523, 8.125], [7.018, 4.067, 10.952], [0.064, 9.436, 3.533], [13.242, 11.316, 6.232], [4.247, 13.173, 7.985], [1.695, 10.787, 9.136], [11.204, 0.877, 10.982], [0.887, 13.973, 10.803], [2.907, 6.912, 13.443], [4.952, 0.625, 11.516], [8.292, 1.049, 13.681], [11.554, 12.649, 14.066], [8.486, 12.962, 2.376], [7.47, 6.069, 7.548], [11.552, 5.728, 7.446], [6.577, 9.757, 9.326], [11.563, 8.081, 0.188], [11.082, 4.126, 12.463], [3.686, 6.973, 9.771], [2.079, 3.504, 11.244], [11.141, 2.11, 2.048], [13.488, 2.797, 8.54], [7.118, 10.5, 6.144], [12.505, 5.929, 3.501], [7.641, 4.557, 0.784], [1.437, 13.169, 2.528], [7.367, 8.545, 0.259], [14.056, 1.141, 14.265], [8.903, 12.956, 8.607], [0.443, 7.255, 7.155], [4.404, 10.173, 12.727]]}}, "structure_relaxed_by_dft": {"cubic_cell_side_angstrom": 14.516, "positions_angstrom": {"Ge": [[10.864, 12.54, 3.995], [7.317, 6.864, 12.709], [9.222, 11.383, 0.234], [11.384, 13.482, 9.352], [5.217, 0.684, 6.465], [5.584, 8.277, 11.334], [12.208, 4.14, 5.396], [14.092, 2.042, 11.088], [12.931, 9.667, 8.615], [7.434, 9.691, 3.793], [7.705, 3.24, 6.395], [0.573, 4.428, 5.156], [3.652, 1.713, 4.668], [7.573, 1.645, 9.844], [9.316, 5.102, 9.423], [5.364, 7.165, 1.5], [1.376, 8.392, 1.232], [3.191, 0.848, 9.62], [3.618, 0.994, 13.731], [11.401, 5.014, 1.228], [1.614, 7.943, 4.867], [1.0, 2.978, 1.256], [9.172, 10.749, 10.371], [0.801, 5.442, 12.687], [1.048, 4.657, 9.006], [8.616, 2.255, 1.746], [11.162, 0.965, 13.863], [4.188, 5.403, 5.851], [8.596, 3.603, 13.08], [11.466, 6.803, 12.536], [1.547, 12.096, 6.859], [11.288, 8.136, 5.395], [9.233, 7.238, 1.843], [6.076, 11.214, 2.22], [1.956, 9.043, 12.057], [2.662, 8.622, 8.147], [2.452, 11.27, 4.484], [3.945, 14.37, 2.871], [6.939, 0.783, 3.058], [9.522, 6.417, 5.974], [12.727, 13.731, 7.209], [1.565, 14.12, 13.454], [2.461, 12.029, 0.209], [5.578, 11.926, 11.08], [9.6, 11.521, 6.472]], "Te": [[7.783, 0.531, 5.651], [0.712, 0.097, 7.273], [12.276, 11.409, 10.62], [9.509, 4.197, 4.508], [3.532, 3.221, 0.658], [2.466, 3.465, 6.895], [12.747, 12.706, 1.971], [0.41, 10.268, 13.999], [5.535, 2.653, 8.239], [0.602, 2.148, 3.682], [5.028, 12.483, 4.395], [13.731, 6.966, 11.105], [10.303, 9.286, 7.831], [3.837, 9.353, 2.154], [5.498, 3.591, 4.231], [8.033, 12.314, 12.439], [2.501, 5.796, 3.627], [5.173, 13.865, 0.559], [9.419, 7.843, 11.261], [6.811, 7.122, 3.815], [14.201, 5.241, 0.712], [3.82, 9.089, 5.789], [10.026, 9.547, 3.254], [11.412, 0.425, 5.324], [9.614, 2.599, 8.26], [7.054, 4.138, 11.046], [0.094, 9.527, 3.516], [13.343, 11.307, 6.402], [4.288, 13.293, 8.032], [1.818, 10.831, 9.273], [11.24, 1.011, 10.944], [0.952, 14.107, 10.871], [2.832, 6.895, 13.513], [5.041, 0.629, 11.589], [8.38, 1.071, 13.824], [11.519, 12.726, 14.014], [8.564, 13.087, 2.441], [7.484, 6.112, 7.629], [11.664, 5.775, 7.528], [6.562, 9.839, 9.485], [11.689, 7.96, 0.294], [11.162, 4.122, 12.677], [3.791, 6.918, 9.828], [2.103, 3.519, 11.309], [11.245, 2.227, 2.012], [13.671, 2.782, 8.504], [7.19, 10.454, 6.247], [12.549, 6.127, 3.553], [7.61, 4.575, 0.749], [1.544, 13.332, 2.455], [7.391, 8.637, 0.267], [14.22, 1.262, 14.277], [8.854, 13.014, 8.662], [0.537, 7.347, 7.162], [4.402, 10.146, 12.894]]}}, "run_times": ["melt and quench on a learned NEP in LAMMPS, and an anneal on PET-MAD-S 1.6, 6 runs (100 atoms): 1,172 to 1,862 s each on 4 vCPUs (AMD EPYC).", "r²SCAN+rVV10 relaxation in VASP, 6 runs (100 atoms): 394 to 1,189 s each on 16 vCPUs (AMD EPYC, Intel Xeon).", "a step, with no result, 4 runs: 51 to 94 s each on 16 vCPUs (AMD EPYC, Intel Xeon).", "r²SCAN+rVV10 elastic constants in VASP, 6 runs (100 atoms): 526 to 1,320 s each on 16 vCPUs (AMD EPYC, Intel Xeon).", "HSE06 levels in VASP, 4 runs (100 atoms): 149 to 230 s each on 16 vCPUs (AMD EPYC, Intel Xeon).", "r²SCAN optical spectrum in VASP, 4 runs (100 atoms): 399 to 765 s each on 16 vCPUs (AMD EPYC, Intel Xeon)."]}